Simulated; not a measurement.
{"formula": "BaSi4O9", "space_group": "P321", "property": "lattice thermal conductivity", "of": {"temperature_K": 300}, "method": {"name": "the phonons' Boltzmann equation with three-phonon, four-phonon and isotope scattering, and wave-like tunnelling between branches, on forces from r²SCAN", "program": "The DFT code, phono3py 4.13 and FourPhonon 1.3, with our own scripts for the force constants", "known_error": "In our test of r²SCAN near 300 K on 44 crystals that are bonded in three dimensions, it lay typically 13% above single crystals' measured values and 50% above polycrystals', and one in ten was off by a factor of 2."}, "notes": ["The conductivity is a mean over directions, for the perfect lattice as it is at 0 K, whether or not that survives to this temperature.", "The force constants were fitted to the forces in 48 randomly displaced supercells, with Born charges found by perturbation theory with r²SCAN.", "The strongest bonds set the cubic forces' share, which says little of a loosely held atom.", "The carriers' medians are weighted by the heat that each mode carries, and that of the free path needn't be the product of the other two. These medians follow whichever modes still carry the heat, so more scattering can raise them.", "The carriers' speed along a direction is only its part that way, and the figures that name no direction are of the mean.", "Branches are counted from the lowest at each wavevector.", "The phonons' mesh has 99 wavevectors, and a listed mode's share of the heat is that of all its equivalent wavevectors together. The modes nearest Γ also stand for the longer waves that the mesh misses, so their shares, and those of the lowest frequencies, depend on the mesh.", "Tunnelling between branches is in the conductivity, and is left out of the shares of the heat and of the medians.", "The grains' walls are taken to scatter every phonon. The values by axis within one grain have the bulk crystal's tunnelling.", "Wavevectors q are in the reciprocal axes of the conventional cell.", "The remaining notes are on the crystal's structure and ground state.", "The measured crystal that matches it was made under high pressure, and may be only metastable at normal pressure.", "A real form can lie above another if it is made at high pressure or temperature. DFT can also misrank two forms, as r²SCAN puts rutile above anatase, and hcp Co above bcc.", "The gap in r²SCAN is typically 20 to 30% too narrow, by our tests."], "structure": {"cell": {"a": 11.266, "c": 4.487}, "sites": [["Ba", "3e", 0.3343, 0, 0], ["Si", "1a", 0, 0, 0], ["Si", "2d", "1/3", "2/3", 0.9032], ["Si", "3f", 0.8188, 0, 0.5], ["Si", "6g", 0.1477, 0.6649, 0.4125], ["O", "3f", 0.5289, 0, 0.5], ["O", "6g", 0.0713, 0.1491, 0.7657], ["O", "6g", 0.1114, 0.7863, 0.33], ["O", "6g", 0.186, 0.6018, 0.1308], ["O", "6g", 0.2586, 0.7406, 0.6759]], "relaxed_in": "r²SCAN", "starting_structure": "a measured one from the Crystallography Open Database"}, "values": {"conductivity_W_per_m_K": 6.4, "conductivity_by_axis_W_per_m_K": {"a": 3.5, "b": 3.5, "c": 12}, "isotopically_pure_conductivity_W_per_m_K": 6.4, "conductivity_in_100_nm_grains_W_per_m_K": 4.6, "conductivity_by_axis_within_one_100_nm_grain_W_per_m_K": {"a": 2.5, "b": 2.5, "c": 8.9}, "frequency_below_which_heat_is_carried_in_100_nm_grains_cm-1": {"50%": 145, "90%": 442}, "percent_of_heat_by_the_lowest_three_branches_in_100_nm_grains": 25, "lattice_thermal_diffusivity_mm2_per_s": 2.9, "isochoric_heat_capacity_MJ_per_m3_K": 2.18, "heat_carriers": {"median_free_path_nm": 20, "median_speed_km_per_s": 2.6, "median_lifetime_ps": 9.4, "percent_of_heat_capacity_that_carries_half_the_heat": 1.7}, "heat_carriers_along_the_best_direction": {"median_speed_km_per_s": 2.4, "median_lifetime_ps": 5.5, "percent_of_heat_capacity_that_carries_half_the_heat": 2.8}, "heat_carriers_along_the_worst_direction": {"median_speed_km_per_s": 2.1, "median_lifetime_ps": 18, "percent_of_heat_capacity_that_carries_half_the_heat": 0.26}, "frequency_below_which_heat_is_carried_cm-1": {"50%": 79, "90%": 419}, "percent_of_heat_by_frequency_cm-1": {"0 to 50": 30, "50 to 100": 25, "100 to 150": 8, "150 to 200": 9, "200 to 250": 4, "250 to 300": 4, "300 to 350": 3, "350 to 400": 5, "400 to 450": 6, "450 to 500": 2, "over 500": 4}, "percent_of_heat_by_branch": {"1": 13, "2": 19, "3": 10, "4": 3, "5": 4, "6": 4, "7 to 126": 48}, "modes_that_carry_the_most_heat": [{"branch": 3, "at": "q = (0, 0, 1/11)", "equivalent_wavevectors": 2, "frequency_cm-1": 48, "speed_km_per_s": 6.0, "lifetime_ps": 71, "percent_of_heat": 8.3}, {"branch": 2, "at": "q = (1/3, 0, 0)", "equivalent_wavevectors": 6, "frequency_cm-1": 47, "speed_km_per_s": 3.4, "lifetime_ps": 34, "percent_of_heat": 7.8}, {"branch": 2, "at": "q = (0, 1/3, 1/11)", "equivalent_wavevectors": 6, "frequency_cm-1": 52, "speed_km_per_s": 3.0, "lifetime_ps": 27, "percent_of_heat": 3.7}, {"branch": 6, "at": "q = (1/3, 0, 0)", "equivalent_wavevectors": 6, "frequency_cm-1": 79, "speed_km_per_s": 4.3, "lifetime_ps": 9.5, "percent_of_heat": 3.4}, {"branch": 1, "at": "q = (1/3, 0, 0)", "equivalent_wavevectors": 6, "frequency_cm-1": 42, "speed_km_per_s": 2.3, "lifetime_ps": 33, "percent_of_heat": 3.2}, {"branch": 2, "at": "q = (0, 0, 1/11)", "equivalent_wavevectors": 2, "frequency_cm-1": 29, "speed_km_per_s": 4.0, "lifetime_ps": 56, "percent_of_heat": 3.1}, {"branch": 1, "at": "q = (0, 1/3, 1/11)", "equivalent_wavevectors": 6, "frequency_cm-1": 50, "speed_km_per_s": 2.5, "lifetime_ps": 32, "percent_of_heat": 3.0}, {"branch": 1, "at": "q = (0, 0, 1/11)", "equivalent_wavevectors": 2, "frequency_cm-1": 28, "speed_km_per_s": 4.2, "lifetime_ps": 46, "percent_of_heat": 2.8}], "heat_capacity_weighted_anharmonic_linewidth_percent_of_frequency": 0.8, "cubic_forces_at_classical_thermal_displacements_percent_of_harmonic": 12, "four_phonon_percent_of_heat_carrying_phonons_scattering": 6, "tunnelling_percent_of_conductivity": 10}, "ground_state": {"method": "r²SCAN", "program": "dft", "energy_above_hull_meV_per_atom": 30, "magnetic_order": "none"}, "notes_on_the_results": {"notes": ["The conductivity would be 6% higher without four-phonon scattering, and unchanged in the relaxation-time approximation.", "Our own correction for the longest sound waves, which phono3py's mesh samples poorly, gives 11% of the conductivity.", "Tunnelling isn't calculated again for the mean values without four-phonon scattering, with one isotope of each element and in grains, but is held at 0.67 W/(m K).", "By the fitted force constants, the lowest optical mode at Γ is 58 cm⁻¹, moving the atoms mostly along c, with 99% of its kinetic energy on Ba; and the lowest mode of the waves that double the cell, at M, is 48 cm⁻¹, moving the atoms mostly along c, with 86% of its kinetic energy on Ba.", "A separate calculation of its harmonic spectrum, by frozen waves, found no imaginary mode at its own wavevectors.", "The remaining notes are on the crystal's structure and ground state.", "The crystal's relaxation began in space group P3 with 42 atoms in the primitive cell, and ended within 0.03 Å of the higher symmetry of space group P321.", "Another structure of this formula, one from the Materials Project in space group P-6c2, lies 21 meV per atom below the crystal."]}, "run_times": {"this_property": ["Drawing of randomly displaced supercells: 4 s on 4 vCPUs (AMD EPYC).", "r²SCAN single point, 17 runs: from 14 s (126 atoms, 1 k-point) to 2.4 min (210 atoms, 1 k-point) on 4 vCPUs, summing to 13 min.", "r²SCAN single point, 20 runs: from 8 s (126 atoms, 3 k-points) to 23 s (168 atoms, 4 k-points) on 16 vCPUs (AMD EPYC), summing to 5.1 min.", "r²SCAN single point, 15 runs: from 3 s (210 atoms, 2 k-points) to 4 s (168 atoms, 3 k-points) on one H100 GPU, summing to 46 s.", "r²SCAN DFPT permittivity and Born charges with their ground state (42 atoms, 20 k-points, further k-points of its own for the field's response): 3.2 min on 4 vCPUs (Intel Xeon Platinum 8124M).", "phono3py and FourPhonon, phonon Boltzmann transport with three-phonon scattering and randomly sampled four-phonon processes, after a fit of force constants to given forces (42 atoms, 99 three-phonon q-points): 8.9 min on 16 vCPUs (Intel Xeon).", "Together these used 4.8 vCPU-hours and 46 s of an H100."]}}